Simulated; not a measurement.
{"property": "adsorption energy", "adsorbate": "iPrOH", "adsorbate_name": "isopropanol", "adsorbate_formula": "C3H8O", "surface": "Mo(110), with half a layer of O in threefold hollows (2×1)", "series": ["Adsorption of water and the alcohols, ROH, on Mo(110), with half a layer of O in threefold hollows (2×1), changing the group R", "Adsorption of iPrOH on metals with adsorbed O, changing the metal, with its usual cover of O", "Adsorption of iPrOH on the metals, nitrides and oxides that meet in selective deposition, changing the surface"], "definition": "The energy of the slab with one adsorbate, less those of the relaxed clean slab and the free adsorbate, so that a negative one means binding. It has no zero-point, thermal or spin–orbit term.", "method": "Plane-wave PAW DFT, with a dipole correction and Gaussian smearing of 0.2 eV, extrapolated to none. r²SCAN+rVV10 relaxed the slabs at a cutoff of 570 eV with a Γ-centred 3×3 mesh. rev-vdW-DF2 and vdW-DF2 each relaxed the lowest structure and its references again, with no search of its own (so a looser form may be lower in it) and with the slab scaled to its own lattice, at 510 eV (570 for vdW-DF2). The free adsorbate is in a box, at Γ with 0.01 eV of smearing, relaxed from a conformer that the learned potential OrbMol chose. The DFT code's cutoffs are the middle of a smooth edge, and its single points have its search for lower electronic states. The slab's runs have no spin.", "slab": "The slab was cut from the bulk crystal, with 4 atomic layers. The lowest 2 are held at the bulk's places. Its cell has 64 Mo and 8 O, and one adsorbate on one side, which is 0.89 per nm².", "search": "The learned potential PET-MAD with D3 and another learned potential proposed poses from 240 starts and 72 further moves. DFT took a few steps in 10 trials, and went on to relax 4. The search was for the whole molecule, and didn't look for its reactions, whose products may lie much lower. Starts were put in contact, so a barrier may lie between the gas and a structure here.", "known_errors": "This sort of face wasn't checked against measurements. On others r²SCAN+rVV10 mostly bound small adsorbates too strongly, with mean errors of 23% for atoms, radicals and CO on bare metals, 31% for other molecules there and 41% on bare conducting compounds. Against the RPA on its own structures, on Cu, Ru, Mo and TiN, r²SCAN+rVV10 bound molecules more strongly by 0.42 eV on average (44%, in 38 cases), and atoms and radicals by 0.45 eV (12%, in 17). rev-vdW-DF2 did so by 21% and 13%. In 70 random cases, two searches that were at least as thorough as this one differed by over 0.05 eV in five (by up to 1.2 eV, or about 50%), and in a sixth only one of them found a minimum with the molecule whole. So a lower structure is missed in a few per cent or more. In 25 cases, 1.3 to 2 times the area moved the energy by 0.02 eV on average (1%), and 0.19 at most. On ten metallic faces two more held layers moved CO's and O's energies by 0.06 eV on average (2%), and by 0.13 at most.", "notes": ["The pattern of O is borrowed from W(110)."], "adsorption_energy_eV": {"r²SCAN+rVV10": -1.21, "rev-vdW-DF2": -1.04, "vdW-DF2": -0.86}, "agreement": "The 3 functionals agree on the sign. They span 0.35 eV, or 29% of r²SCAN+rVV10's value.", "log10_of_the_desorption_rate_per_s": {"about": "Only an estimate, which takes the binding energy for the barrier. Its prefactor of 1e16 per second is assumed, and could be off by two or three powers of ten. Each 0.1 eV of error in the energy is about another, and r²SCAN+rVV10 mostly binds too strongly, so the true rate is probably higher, and may lie outside the range. A reaction may come first.", "150 °C": {"r²SCAN+rVV10": 2, "range_over_the_functionals": [2, 6]}, "300 °C": {"r²SCAN+rVV10": 5, "range_over_the_functionals": [5, 8]}}, "in_r²SCAN+rVV10": {"geometry": {"about": "A bond here is a distance within 0.4 Å of the sum of two covalent radii, or 0.3 Å with H.", "binding": "Its O is bonded to 2 Mo of the surface.", "bonds_to_the_surface": {"adsorbate O (which had bonds to 1 C and 1 H) to surface Mo (which had 1 O among its neighbours)": {"ang": [2.35], "bond_index_ICOBI": [0.18]}, "adsorbate O (which had bonds to 1 C and 1 H) to surface Mo (which had 2 O among its neighbours)": {"ang": [2.42], "bond_index_ICOBI": [0.15]}}, "height_of_its_lowest_O_over_the_outermost_O_ang": 0.89, "its_most_changed_bonds_free_and_adsorbed_ang": {"C–O": [[1.432, 1.488]], "O–H": [[0.961, 0.974]], "C–C": [[1.519, 1.509], [1.513, 1.51]]}, "angles_free_and_adsorbed_deg": {"at its bonded O": [[108.0], [108.9]]}, "largest_move_in_the_slab_but_for_H_ang": {"Mo": 0.09}, "shortest_distance_to_its_periodic_images_ang": 7.12}, "parts_of_the_energy_eV": {"straining_the_slab": 0.1, "straining_the_adsorbate": 0.08, "joining_the_two_in_those_shapes": -1.39}, "rVV10's_term_within_the_whole_eV": -0.4, "bader_charges_e": {"net_on_the_adsorbate's_atoms": 0.07, "at_its_closest_bonds_before_and_after": {"surface Mo (which had 1 O among its neighbours)": [0.37, 0.53], "adsorbate O (which had bonds to 1 C and 1 H)": [-1.11, -1.16], "surface Mo (which had 2 O among its neighbours)": [0.62, 0.72]}}, "dipole_of_the_free_adsorbate_debye": 1.6, "work_function_clean_and_covered_eV": [5.17, 4.09], "d_band_centre_of_the_clean_site_from_the_fermi_level_eV": {"Mo": -0.37}, "structure": {"about": "In Å, from the slab's nearest atom, with z along the outward normal.", "cell_ang": [[10.891, 0.0, 0.0], [-3.63, 10.268, 0.0], [0.0, 0.0, 29.0]], "adsorbate": ["C 3.22 1.96 2.90", "C 2.17 2.61 2.03", "C 0.87 2.90 2.74", "O 1.91 1.71 0.88", "H 2.83 1.04 3.35", "H 4.11 1.73 2.32", "H 3.50 2.64 3.71", "H 2.58 3.51 1.56", "H 0.14 3.36 2.07", "H 0.44 1.99 3.15", "H 1.06 3.59 3.57", "H 1.62 0.84 1.22"], "nearest_atoms_of_the_slab": ["O 0.00 0.00 0.00", "Mo 3.11 1.70 -1.13", "Mo 0.52 1.69 -1.10", "O -0.94 2.61 -0.01", "O 3.62 5.16 -0.02", "O 4.56 2.61 0.01", "Mo 2.20 4.38 -1.24", "Mo 1.40 -0.93 -1.17", "O 5.44 0.03 -0.01", "Mo -0.41 4.23 -1.15", "O -1.83 5.17 -0.02", "O 0.89 -2.55 -0.02", "Mo 5.04 4.21 -1.14", "Mo 4.01 -0.79 -1.20"]}}, "as_the_other_functionals_relaxed_it": {"rev-vdW-DF2": {"lattice_longer_by_percent": 0.1, "bond_from_its_O_to_Mo_ang": 2.37}, "vdW-DF2": {"lattice_longer_by_percent": 2.7, "binding": "Its O is bonded to 1 Mo of the surface.", "bond_from_its_O_to_Mo_ang": 2.46}}, "orbital_levels_from_the_vacuum_eV": {"about": "An empty level within 1.2 eV of the vacuum is left out.", "r²SCAN+rVV10": {"free_adsorbate": {"highest_filled": -6.49}}}, "runs_below": "They are those on the slab with its adsorbate, and any that ran out of memory. The references' had like inputs, and are left out with their warnings. The first steps were stopped after six on purpose, which the DFT code can call a failure.", "run_times": ["relaxations with a learned potential, and not DFT, 2 runs (84 atoms): 2 to 36 s each on one shared H100.", "anneals by molecular dynamics, and relaxations with a learned potential, and not DFT (84 atoms): 53 s on one shared H100.", "search for poses with the learned potential PET-MAD-S 1.6.0 and D3 (84 atoms): 1,083 s on 16 vCPUs (AMD EPYC).", "r²SCAN+rVV10 first steps from several poses in the DFT code, 3 runs (84 atoms): 808 to 1,822 s each on 8 vCPUs (AMD EPYC).", "r²SCAN+rVV10 relaxation, 3 runs (84 atoms): 197 to 1,103 s each on 8 vCPUs (AMD EPYC).", "r²SCAN+rVV10 single point, 3 runs (84 atoms): 167 to 312 s each on 16 vCPUs (AMD EPYC).", "run in the DFT code that needed more memory, 2 runs: 182 to 353 s each on 8 vCPUs (AMD EPYC).", "rev-vdW-DF2 relaxation (84 atoms): 677 s on 8 vCPUs (AMD EPYC).", "rev-vdW-DF2 single point (84 atoms): 65 s on 16 vCPUs (AMD EPYC).", "vdW-DF2 relaxation (84 atoms): 325 s on 16 vCPUs (AMD EPYC).", "vdW-DF2 single point (84 atoms): 70 s on 16 vCPUs (AMD EPYC)."]}